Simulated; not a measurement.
{"formula": "TiO2", "space_group": "C2/m", "property": "shifts of the vibrations at Γ with pressure", "method": {"name": "harmonic modes at Γ, from force constants by perturbation theory in r²SCAN, in cells with 2% less and more volume, with the shape and atoms relaxed", "program": "The DFT code, with our own scripts for the modes and their slopes", "known_error": "In our tests on 14 insulators without moments, half of 62 measured slopes, all under 10 cm⁻¹ per GPa, were met within 0.4, and nine in ten within 1.1."}, "notes": ["A Grüneisen parameter is −d ln ν/d ln V, and a slope is that times the frequency over the bulk modulus, both at zero pressure and 0 K.", "In our tests, two codes' Grüneisen parameters differed by up to 0.15 for lines above 170 cm⁻¹, and mostly by up to 0.4 for those from 90 to 150, and none under 90 was compared. For a line near 90 cm⁻¹ that pressure softens fast, they were −5.9 and −4.4.", "Polar modes are taken at their transverse frequencies.", "The cell's angles change too, so the axes' changes needn't add up to the volume's.", "The remaining notes are on the crystal's structure and ground state.", "In a wide-gap oxide of Ti, V, Nb, Ta, Mo or W, the gap in r²SCAN is typically 0 to 15% below the measured edge of absorption, by our tests."], "values": {"highest_mode_slope_cm-1_per_GPa": 6.0, "highest_mode_gruneisen_parameter": 1.4, "least_gruneisen_parameter_of_modes_from_50_cm-1": -1.79, "modes": [{"frequency_cm-1": 126, "symmetry": "Bg", "allowed_in": "Raman", "gruneisen_parameter": 1.4, "slope_cm-1_per_GPa": 0.9, "kinetic_energy_and_motion": "Ti 88%"}, {"frequency_cm-1": 142, "symmetry": "Ag", "allowed_in": "Raman", "gruneisen_parameter": 1.6, "slope_cm-1_per_GPa": 1.1, "kinetic_energy_and_motion": "Ti 82%, O 18%"}, {"frequency_cm-1": 159, "symmetry": "Ag", "allowed_in": "Raman", "gruneisen_parameter": -1.3, "slope_cm-1_per_GPa": -1.0, "kinetic_energy_and_motion": "O 65%, Ti 35%"}, {"frequency_cm-1": 175, "symmetry": "Au", "allowed_in": "infrared", "gruneisen_parameter": 2.5, "slope_cm-1_per_GPa": 2.2, "kinetic_energy_and_motion": "Ti 88%"}, {"frequency_cm-1": 187, "symmetry": "Ag", "allowed_in": "Raman", "gruneisen_parameter": 1.01, "slope_cm-1_per_GPa": 0.9, "kinetic_energy_and_motion": "Ti 63%, O 37%"}, {"frequency_cm-1": 192, "symmetry": "Bg", "allowed_in": "Raman", "gruneisen_parameter": 1.8, "slope_cm-1_per_GPa": 1.7, "kinetic_energy_and_motion": "Ti 72%, O 28%"}, {"frequency_cm-1": 226, "symmetry": "Bu", "allowed_in": "infrared", "gruneisen_parameter": -1.79, "slope_cm-1_per_GPa": -2.0, "kinetic_energy_and_motion": "O 78%, Ti 22%"}, {"frequency_cm-1": 234, "symmetry": "Bg", "allowed_in": "Raman", "gruneisen_parameter": -1.51, "slope_cm-1_per_GPa": -1.8, "kinetic_energy_and_motion": "O 79%, Ti 21%"}, {"frequency_cm-1": 253, "symmetry": "Bg", "allowed_in": "Raman", "gruneisen_parameter": -0.81, "slope_cm-1_per_GPa": -1.0, "kinetic_energy_and_motion": "O 89%"}, {"frequency_cm-1": 257, "symmetry": "Au", "allowed_in": "infrared", "gruneisen_parameter": -0.91, "slope_cm-1_per_GPa": -1.2, "kinetic_energy_and_motion": "O 78%, Ti 22%"}, {"frequency_cm-1": 276, "symmetry": "Bu", "allowed_in": "infrared", "gruneisen_parameter": 1.94, "slope_cm-1_per_GPa": 2.7, "kinetic_energy_and_motion": "O 70%, Ti 30%"}, {"frequency_cm-1": 277, "symmetry": "Au", "allowed_in": "infrared", "gruneisen_parameter": -0.47, "slope_cm-1_per_GPa": -0.7, "kinetic_energy_and_motion": "O 83%, Ti 17%"}, {"frequency_cm-1": 284, "symmetry": "Bu", "allowed_in": "infrared", "gruneisen_parameter": 0.57, "slope_cm-1_per_GPa": 0.8, "kinetic_energy_and_motion": "O 89%"}, {"frequency_cm-1": 291, "symmetry": "Ag", "allowed_in": "Raman", "gruneisen_parameter": 0.23, "slope_cm-1_per_GPa": 0.3, "kinetic_energy_and_motion": "O 86%"}, {"frequency_cm-1": 313, "symmetry": "Bu", "allowed_in": "infrared", "gruneisen_parameter": 2.35, "slope_cm-1_per_GPa": 3.7, "kinetic_energy_and_motion": "O 77%, Ti 23%"}, {"frequency_cm-1": 354, "symmetry": "Ag", "allowed_in": "Raman", "gruneisen_parameter": 1.74, "slope_cm-1_per_GPa": 3.1, "kinetic_energy_and_motion": "O 84%, Ti 16%"}, {"frequency_cm-1": 370, "symmetry": "Ag", "allowed_in": "Raman", "gruneisen_parameter": 2.38, "slope_cm-1_per_GPa": 4.4, "kinetic_energy_and_motion": "O 67%, Ti 33%"}, {"frequency_cm-1": 383, "symmetry": "Bu", "allowed_in": "infrared", "gruneisen_parameter": 1.25, "slope_cm-1_per_GPa": 2.4, "kinetic_energy_and_motion": "O 75%, Ti 25%"}, {"frequency_cm-1": 392, "symmetry": "Bu", "allowed_in": "infrared", "gruneisen_parameter": 2.57, "slope_cm-1_per_GPa": 5.1, "kinetic_energy_and_motion": "Ti 63%, O 37%; stretches Ti–O"}, {"frequency_cm-1": 398, "symmetry": "Ag", "allowed_in": "Raman", "gruneisen_parameter": 1.41, "slope_cm-1_per_GPa": 2.8, "kinetic_energy_and_motion": "O 86%"}, {"frequency_cm-1": 434, "symmetry": "Au", "allowed_in": "infrared", "gruneisen_parameter": 3.73, "slope_cm-1_per_GPa": 8.1, "kinetic_energy_and_motion": "O 89%; stretches Ti–O"}, {"frequency_cm-1": 435, "symmetry": "Ag", "allowed_in": "Raman", "gruneisen_parameter": 1.62, "slope_cm-1_per_GPa": 3.5, "kinetic_energy_and_motion": "Ti 53%, O 47%"}, {"frequency_cm-1": 440, "symmetry": "Bu", "allowed_in": "infrared", "gruneisen_parameter": 1.44, "slope_cm-1_per_GPa": 3.2, "kinetic_energy_and_motion": "Ti 59%, O 41%"}, {"frequency_cm-1": 459, "symmetry": "Bg", "allowed_in": "Raman", "gruneisen_parameter": 3.57, "slope_cm-1_per_GPa": 8.2, "kinetic_energy_and_motion": "O 92%; stretches Ti–O"}, {"frequency_cm-1": 487, "symmetry": "Ag", "allowed_in": "Raman", "gruneisen_parameter": 0.77, "slope_cm-1_per_GPa": 1.9, "kinetic_energy_and_motion": "O 76%, Ti 24%"}, {"frequency_cm-1": 518, "symmetry": "Bu", "allowed_in": "infrared", "gruneisen_parameter": 0.86, "slope_cm-1_per_GPa": 2.2, "kinetic_energy_and_motion": "O 67%, Ti 33%"}, {"frequency_cm-1": 560, "symmetry": "Ag", "allowed_in": "Raman", "gruneisen_parameter": 0.99, "slope_cm-1_per_GPa": 2.8, "kinetic_energy_and_motion": "O 55%, Ti 45%"}, {"frequency_cm-1": 604, "symmetry": "Au", "allowed_in": "infrared", "gruneisen_parameter": 1.96, "slope_cm-1_per_GPa": 5.9, "kinetic_energy_and_motion": "O 98%; stretches Ti–O"}, {"frequency_cm-1": 634, "symmetry": "Ag", "allowed_in": "Raman", "gruneisen_parameter": 2.05, "slope_cm-1_per_GPa": 6.5, "kinetic_energy_and_motion": "O 84%, Ti 16%; stretches Ti–O"}, {"frequency_cm-1": 651, "symmetry": "Bg", "allowed_in": "Raman", "gruneisen_parameter": 1.81, "slope_cm-1_per_GPa": 5.9, "kinetic_energy_and_motion": "O 99%; stretches Ti–O"}, {"frequency_cm-1": 711, "symmetry": "Bu", "allowed_in": "infrared", "gruneisen_parameter": 1.57, "slope_cm-1_per_GPa": 5.6, "kinetic_energy_and_motion": "O 94%; stretches Ti–O"}, {"frequency_cm-1": 839, "symmetry": "Bu", "allowed_in": "infrared", "gruneisen_parameter": 1.31, "slope_cm-1_per_GPa": 5.5, "kinetic_energy_and_motion": "O 93%; stretches Ti–O"}, {"frequency_cm-1": 850, "symmetry": "Ag", "allowed_in": "Raman", "gruneisen_parameter": 1.4, "slope_cm-1_per_GPa": 6.0, "kinetic_energy_and_motion": "O 94%; stretches Ti–O"}], "bulk_modulus_GPa": 199, "percent_change_of_axes_for_1_percent_of_volume": {"a": 0.34, "b": 0.31, "c": 0.34}}, "measured": ["Measured on TiO2 (rutile, P42/mnm): bulk modulus 216 GPa.", "Measured on TiO2 (rutile, P42/mnm): bulk modulus 209 GPa (ultrasonic).", "Measured on TiO2 (rutile, P42/mnm): bulk modulus 217.1 GPa (adiabatic)."], "structure": {"cell": {"a": 12.187, "b": 3.733, "c": 6.561, "beta": 107.01}, "sites": [["Ti", "4i", 0.1007, 0, 0.2097], ["Ti", "4i", 0.1944, 0, 0.7827], ["O", "4i", 0.0583, 0, 0.8705], ["O", "4i", 0.133, 0, 0.5036], ["O", "4i", 0.264, 0, 0.1531], ["O", "4i", 0.3615, 0, 0.7942]], "relaxed_in": "r²SCAN", "starting_structure": "a calculated one from the Materials Project"}, "ground_state": {"method": "r²SCAN", "program": "dft", "energy_above_hull_meV_per_atom": 0, "magnetic_order": "none"}, "notes_on_the_results": {"notes": ["A separate calculation of its harmonic spectrum, by frozen waves, found no imaginary mode at its own wavevectors."]}, "run_times": {"this_property": ["r²SCAN relaxation in a fixed cell, 9 runs (12 atoms, 288 k-points): from 9 s (3 steps) to 25 s (5 steps) on 16 vCPUs (AMD EPYC), summing to 2.1 min.", "r²SCAN DFPT Γ-point phonons with their ground state, 3 runs (12 atoms, 72 k-points): 16 to 18 s each on 16 vCPUs (AMD EPYC), summing to 51 s.", "Together these used 48 vCPU-minutes."]}}